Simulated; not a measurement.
{"formula": "Cu3OF5", "space_group": "P2_1", "property": "magnetic ground state among collinear orders", "method": {"name": "r²SCAN", "program": "dft", "known_error": "On oxides and halides that come out as metals without a U in our tests, it told rightly whether a magnet has a net moment or is an antiferromagnet in 25 of 44, and gave moments to 32 of 38 that have no magnetic order. Its competing phases and elements may have used any of our builds. Put on one zero, their energies agreed within 0.13 meV per atom in nine of ten, but about one magnetic run in fifty ended in another state."}, "notes": ["The moments are spins alone, and a site's is that within a sphere whose radius is about 0.4 of its atom's shortest bond.", "A label such as Cu1 counts that element's sites, in the structure's order.", "Without a U, r²SCAN can turn an insulating oxide or halide with moments into a metal.", "r²SCAN can give a metal moments that are too large, or that the real one lacks, and can choose the wrong order."], "caution": "Some of these results are doubtful; see the notes after them.", "values": {"magnetic_order": "ferrimagnetic", "kind_of_order_is_decided_in_this_method": false, "net_moment_μB_per_formula_unit": 2.0, "magnetisation_T": 0.24, "site_moments_μB": {"Cu1": 0.86, "Cu2": 0.95, "Cu3": -0.57, "O": 0.32, "F1": 0.16, "F2": 0.06, "F3": 0.06, "F5": 0.13}, "spin_polarisation_at_fermi_level_percent": -81, "whole_band_gap_of_the_insulating_spin_eV": 1.22, "list_of_orders": [{"order": "the ground state's order (spins opposed in none of the Cu1–Cu2 pairs at 2.95 Å, all of the Cu2–Cu3 pairs at 3.20 Å, none of the Cu2–Cu2 pairs at 3.54 Å, none of the Cu1–Cu2 pairs at 3.68 Å and all of the Cu1–Cu3 pairs at 3.69 Å)", "energy_meV_per_magnetic_atom": -42}, {"order": "spins opposed in all of the Cu1–Cu2 pairs at 2.95 Å, none of the Cu2–Cu3 pairs at 3.20 Å, none of the Cu2–Cu2 pairs at 3.54 Å, all of the Cu1–Cu2 pairs at 3.68 Å and all of the Cu1–Cu3 pairs at 3.69 Å", "energy_meV_per_magnetic_atom": -3.6}, {"order": "parallel spins", "energy_meV_per_magnetic_atom": 0}]}, "structure": {"cell": {"a": 5.408, "b": 4.54, "c": 7.877, "beta": 87.54}, "sites": [["Cu", "2a", 0.0677, 0.0079, 0.1706], ["Cu", "2a", 0.2493, 0.5, 0.5156], ["Cu", "2a", 0.416, 0.0393, 0.8288], ["O", "2a", 0.2212, 0.3274, 0.7372], ["F", "2a", 0.0444, 0.218, 0.4045], ["F", "2a", 0.1238, 0.8227, 0.9331], ["F", "2a", 0.277, 0.715, 0.2779], ["F", "2a", 0.372, 0.23, 0.0871], ["F", "2a", 0.4621, 0.8136, 0.5868]], "relaxed_in": "r²SCAN", "starting_structure": "a calculated one from the Materials Project"}, "ground_state": {"method": "r²SCAN", "program": "dft", "energy_above_hull_meV_per_atom": 77}, "notes_on_the_results": {"notes": ["By their coarse meshes of k-points, the list's energies can be several meV off.", "The polarisation is averaged over about 0.1 eV, and is negative since it favours the minority spin.", "Another structure of this formula, one from the Materials Project in space group P-1, lies 6 meV per atom below the crystal.", "The magnetic order is undecided, since the lowest states are too close to rank with confidence. One of them has opposed spins and no net moment, and the values are for another. Spins are parallel out to 2.95 Å, and opposed in all of the Cu2–Cu3 pairs at 3.20 Å and in all of the Cu1–Cu3 pairs at 3.22 Å.", "This is the lowest state found from 48 collinear starts. The list's distances and energies, per Cu, are from rougher runs with fewer k-points, on one structure close to the final one. With the two compared states relaxed and with the full k-points, this state lies 8.1 meV per Cu below parallel spins. The gap depends on the order: in r²SCAN and on the same k-points, another state, with opposed spins and no net moment, has a gap of 0.21 eV. The list leaves out further states, from +10.4 up.", "It is a half-metal, with its gap in the majority spin. The polarisation's average reaches an edge of that gap, so the polarisation isn't a half-metal's 100% in the other spin, and the crystal may only be near one."]}}